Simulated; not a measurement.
{"formula": "PuSn2", "space_group": "I4_1/amd", "property": "relaxed structure and formation energy", "method": {"name": "r²SCAN", "program": "dft", "known_error": "On compounds of Pa to Cm in our tests, with or without rVV10, it missed over 50 measured formation enthalpies by 0.07 to 0.08 eV per atom and 147 volumes by 2.2% on average."}, "notes": ["A learned potential took the relaxation's first steps, and DFT finished it. No distortion of lower symmetry was looked for, except any that an order of spins or orbitals brings, so the crystal may be unstable against one.", "The values with spin–orbit coupling rest on a further run, with no atom moved and the spins started along c. All the others leave it out. With Pa to Cm we haven't tested the coupling's effect on the formation energy, which can differ much between functionals.", "The hull is built from a list of measured and predicted phases of these elements, in the same method. Most of those were relaxed by a learned potential and then loosely by DFT, which in a few left the potential's cell as it was.", "In our tests the cohesive energies of Th to Cm missed by up to 1 eV per atom.", "The density takes Pu's mass number as 244.", "The states at the Fermi level are averaged over about 0.1 eV.", "A label such as Sn1 counts that element's sites, in the structure's order.", "r²SCAN puts grey tin, the reference for Sn, about 0.1 eV per atom too far below white tin, the metal (against the real difference in Mehl et al., arXiv:2010.07168). So a metal's formation energy can be about 0.1 eV too high for each Sn atom, as our fit to measured intermetallics also finds, with a wide scatter. That changes its energy above the hull only where elemental Sn is a competing phase.", "A partly filled 5f shell has several states in r²SCAN, and a calculation can end in one that is up to 0.1 eV per atom above the lowest, with another gap and another ranking of the magnetic orders. In our tests, r²SCAN's volumes for metals with moments on plutonium ran from 6% too small to 10% too large.", "The moments on plutonium are the spins alone, without the orbital moment, which opposes the spin and is usually as large or larger. The real moments on plutonium, and their order, may be quite different, and in many such metals they vanish. With five 5f electrons plutonium's real moment is about 1 μB at most, and with six it is zero, so a larger spin here doesn't mean a larger real moment.", "Plutonium has no stable isotope, so this crystal is radioactive.", "DFT can miss strong correlation in the 5f bands of plutonium, so the real states at the Fermi level may be quite different.", "r²SCAN can give a metal moments that are too large, or that the real one lacks, and can choose the wrong order."], "caution": "Some of these results are doubtful; see the notes after them.", "values": {"formation_energy_eV_per_atom": -0.483, "energy_above_hull_meV_per_atom": 10, "cohesive_energy_eV_per_atom": 3.74, "band_gap_eV": 0.0, "states_at_fermi_level_per_eV_per_atom": 0.95, "unenhanced_sommerfeld_coefficient_mJ_per_K2_per_mol_of_atoms": 2.23, "density_g_per_cm3": 10.16, "volume_Å3_per_atom": 26.23, "magnetic_order": "antiferromagnetic", "kind_of_order_is_decided_in_this_method": true, "net_moment_μB_per_formula_unit": 0.0, "formation_energy_with_spin_orbit_eV_per_atom": -0.467, "band_gap_with_spin_orbit_eV": 0.0, "states_at_fermi_level_with_spin_orbit_per_eV_per_atom": 0.95, "dimensions_of_bonding": 3, "is_polar": false, "nearest_neighbours_Å": {"Pu–Sn": 3.18, "Sn–Sn": 3.22}, "neighbours": {"Pu": "10 Sn at 3.18 to 3.47 Å and 2 Pu at 3.73 Å", "Sn1": "4 Pu (2 at 3.18 and 2 at 3.24 Å) and 8 Sn (4 at 3.26, 2 at 3.43 and 2 at 3.49 Å) [cuboctahedron]", "Sn2": "6 Sn (2 at 3.22, 2 at 3.43 and 2 at 3.49 Å) and 6 Pu (4 at 3.28 and 2 at 3.47 Å)"}, "lowest_mixture_of_other_formulas": [{"formula": "Pu2Sn5", "space_group": "Cmmm", "share_of_atoms": 0.778, "formation_energy_eV_per_atom": -0.463, "structure_is_by_analogy": true}, {"formula": "PuSn", "space_group": "P4/mmm", "share_of_atoms": 0.222, "formation_energy_eV_per_atom": -0.598, "structure_is_from": "Alexandria"}], "energy_above_that_mixture_meV_per_atom": 10}, "structure": {"origin_choice": 2, "cell": {"a": 4.613, "c": 29.579}, "sites": [["Pu", "8e", 0, 0.25, 0.2995], ["Sn", "8e", 0, 0.25, 0.1236], ["Sn", "8e", 0, 0.25, 0.7879]], "relaxed_in": "r²SCAN", "before_relaxation": {"source": "a calculated one from the Materials Project", "space_group": "I4_1/amd", "origin_choice": 2, "cell": {"a": 4.6, "c": 29.701}, "sites": [["Pu", "8e", 0, 0.25, 0.2994], ["Sn", "8e", 0, 0.25, 0.1238], ["Sn", "8e", 0, 0.25, 0.7873]]}}, "notes_on_the_results": {"notes": ["The formation energy is relative to distorted δ-Pu (not its usual form, antiferromagnetic in r²SCAN, unlike the real metal) and grey Sn.", "Another structure of this formula, one built by analogy with a form of SmSn₂, in space group Cmmm, lies 2 meV per atom below the crystal, which counts as a tie, and has nearly the same volume.", "The relaxed crystal is itself among the listed phases, one from the Materials Project, and the Materials Project or the COD lists a sample in its space group.", "In its magnetic order, a distortion strains the crystal by up to 0.5% and shifts atoms by up to 0.03 Å, which is averaged out in the structure that is given."]}, "run_times": {"relaxation_and_ground_state": ["r²SCAN single point, 5 runs (12 atoms, spin-polarised): from 69 s (49 k-points) to 2.5 min (144 k-points, light settings) on 4 vCPUs (AMD EPYC), summing to 9.5 min.", "r²SCAN single point, 13 runs (spin-polarised): from 32 s (12 atoms, 144 k-points, light settings) to 11 min (24 atoms, 100 k-points, light settings) on 16 vCPUs (AMD EPYC), summing to 52 min.", "r²SCAN single point (24 atoms, 100 k-points, spin-polarised, light settings): 2.5 min on 32 vCPUs (AMD EPYC).", "r²SCAN relaxation, 3 runs (spin-polarised): from 1.9 min (12 atoms, 128 k-points, 5 steps) to 29 min (24 atoms, 192 k-points, 4 steps) on 16 vCPUs (AMD EPYC), summing to 46 min.", "r²SCAN relaxation (24 atoms, 60 k-points, spin-polarised, 5 steps): 25 min on 32 vCPUs (AMD EPYC).", "r²SCAN relaxation, with its SCF unconverged (24 atoms, 60 k-points, spin-polarised): 3.1 min on 16 vCPUs (AMD EPYC).", "r²SCAN single point with band energies (24 atoms, 192 k-points, bands at 146 k-points, spin-polarised): 10 min on 16 vCPUs (AMD EPYC).", "r²SCAN single point with density of states (24 atoms, 49 k-points, 392-point k-mesh for the density of states, spin-polarised): 3.0 min on 16 vCPUs (AMD EPYC).", "r²SCAN+SOC single point with density of states (24 atoms, 49 k-points, 392-point k-mesh for the density of states): 56 min on 16 vCPUs (AMD EPYC).", "Together these used 61 vCPU-hours."]}}